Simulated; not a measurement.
{"formula": "NbMnPt2", "space_group": "P4/mmm", "property": "optical response and colour of a metal", "method": {"name": "r²SCAN", "program": "dft", "known_error": "In our tests on 21 metals, its reflectance near 633 nm missed the measured one by 4 percentage points in the median, but by 19 to 28 in copper, TiN and AuAl₂, and in an earlier test by 38 in VN."}, "notes": ["The spectrum is that of independent particles, without local fields or spin–orbit coupling. The free electrons' damping isn't calculated, but taken as 0.1 eV. The transitions between bands are smeared by 0.1 eV, and their lifetimes, which would smooth peaks and dips, are left out.", "A reflectance is a flat surface's at normal incidence, and the colour is that of its mirror reflection in daylight. They and ε are means over polarisations. The film is free-standing and has that mean ε, and the sunlight is AM1.5G. The sphere is far smaller than the wavelength, and a value for a range is a mean over photon energy.", "These are the figures of the magnetic order that is given, and can change much with that order. The plasma energy and colour can be far off if the moments are false.", "The lowest plasmon is taken as the first energy at which ε₁ rises through zero with an ε₂ under 2, or under 5 if that zero is sharp. The strongest peak of energy loss can lie far higher. Over 8 eV ε₁ often grazes zero, so the plasmon can be many eV wide, and another zero could have counted. Its energy hasn't been tested against measurement.", "The remaining notes are on the crystal's structure and ground state.", "r²SCAN can give a metal moments that are too large, or that the real one lacks, and can choose the wrong order."], "structure": {"cell": {"a": 3.917, "c": 3.969}, "sites": [["Nb", "1a", 0, 0, 0], ["Mn", "1c", 0.5, 0.5, 0], ["Pt", "2e", 0, 0.5, 0.5]], "relaxed_in": "r²SCAN", "starting_structure": "a calculated one from the Alexandria database"}, "values": {"unscreened_plasma_energy_of_free_electrons_eV": 4.09, "least_unscreened_plasma_energy_over_polarisations_eV": 3.83, "polarisation_of_plasmon_and_onset": "along c", "lowest_plasmon_eV": 13.15, "interband_onset_eV": null, "reflectance_percent": {"450 nm": 58, "550 nm": 62, "633 nm": 60, "650 nm": 60}, "permittivity_at_633_nm": {"ε1": 12, "ε2": 37}, "interband_ε2": {"0.5 eV": 18, "0.75 eV": 20, "1 eV": 20, "1.25 eV": 32, "1.5 eV": 36, "2 eV": 37, "3 eV": 27, "5 eV": 8.8}, "colour_CIELAB": {"L*": 82, "a*": -2, "b*": 2, "C*": 3}, "sunlight_absorbed_by_an_opaque_piece_percent": 41, "daylight_through_a_10_nm_film_percent": 11, "width_of_hyperbolic_range_eV": 0.0, "absorption_of_a_small_sphere_in_water_um2_per_um3": {"400 to 700 nm": 8.4, "700 to 1350 nm": 2.7}, "mean_interband_ε2_from_800_to_2500_nm": 25}, "ground_state": {"method": "r²SCAN", "program": "dft", "energy_above_hull_meV_per_atom": 115, "magnetic_order": "ferrimagnetic"}, "notes_on_the_results": {"notes": ["The free electrons' plasma energy is 4.09 eV (3.8 across c and 4.6 along c). The plasmon is given for light polarised along c, where the crystal conducts best. That polarisation's ε₁ first rises through zero at 0.85 eV, but with an ε₂ of 18 that is too damped to count as a plasmon. The lowest zero that is sharp, or has little loss, is the plasmon at 13.15 eV.", "Up to 8 eV, the mean ε₂ of the transitions between bands has a local peak of 38 at 1.7 eV. For light polarised along c, the ε₂ of the transitions between bands is already over 1 at 0.3 eV, the lowest energy that is looked at, so no onset is given. A clear window, in which it stays under 1 just above the plasmon, is looked for only where the plasmon lies under 5 eV.", "At 633 nm, depending on the polarisation, it reflects 61% across c and 56% along c, a contrast of 5 points.", "The absorption of a small sphere of it in water has no strong, clear peak between 0.5 and 5 eV, but rises to 60 μm² per μm³ by 5 eV. The sphere's plasmon needs ε₁ near −3.5 and a small ε₂.", "From 2.30 eV to 3.15 eV, ε₁ is negative for one polarisation and positive for another, and that is the widest of several such stretches. But to count as hyperbolic it has to be larger in size than ε₂ in both, and no such range is 0.05 eV wide. Within that stretch it comes nearest at 2.36 eV, where ε is 3.1 + 32i across c and −6.1 + 38i along c."]}, "run_times": {"this_property": ["r²SCAN single point with independent-particle optics (4 atoms, 3,528 k-points, 1,764-point k-mesh for the optics, 75 bands, k·p interpolation between the k-points, spin-polarised): 95 s on 4 vCPUs (AMD EPYC)."]}}